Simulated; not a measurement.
{"formula": "CdP6N12H4", "space_group": "Cmce", "property": "orbital make-up of the electronic states", "method": {"name": "r²SCAN, with Löwdin's projections of the states", "program": "our DFT code", "known_error": "In our tests on 61 crystals, our DFT code and VASP agreed within 0.05 eV on a centre and 1 point on a share nine times in ten, but another choice of orbitals often changes a share by 10 to 60% of itself, and typically moves a centre by 0.1 eV, or by 0.3 for an early metal's d and 0.7 for a metal's p."}, "notes": ["Our DFT code projects the states on free atoms' orbitals, made orthogonal by Löwdin's method, and our own script averages over energy, so counts and shares are approximate.", "A shell's centre is the mean energy of the middle 80% of its filled states, over all its element's atoms, and its marks are the means around their 10% and 90% points. Its count includes its share of the bonds, so a formally empty shell has one too.", "What a shell has below the lowest energy that is counted, as in the 2s bands of N, O and F, is left out, so its count can be short.", "In our tests against measurement (in arXiv:1505.05245 and arXiv:2007.11150), r²SCAN put the d states of Zn and Cd 1.6 to 3.2 eV too high.", "Energies are from the valence-band top, and states are counted down to −12 eV, or −17 for Cd 4d. A shell may have gaps between its marks, so its centre is a mean and needn't be a level. Weight in a distant band can pull a mark far out, and the centre too.", "The shares of the highest filled and the lowest empty state are means over any states that are degenerate with them. Those within 0.3 eV can differ, since a flatter band nearby can outweigh that state.", "The remaining notes are on the crystal's structure and ground state.", "The gap in r²SCAN is typically 20 to 30% too narrow, by our tests."], "caution": "Some of these results are doubtful; see the notes after them.", "structure": {"cell": {"a": 8.558, "b": 4.89, "c": 21.94}, "sites": [["Cd", "4a", 0, 0, 0], ["P", "8f", 0, 0.0897, 0.2877], ["P", "16g", 0.1643, 0.001, 0.4093], ["N", "8f", 0, 0.0874, 0.7731], ["N", "8f", 0, 0.1139, 0.4338], ["N", "16g", 0.1509, 0.0166, 0.3323], ["N", "16g", 0.1907, 0.1875, 0.0699], ["H", "16g", 0.2435, -0.006, 0.8108]], "relaxed_in": "r²SCAN", "starting_structure": "a guess, made by putting other elements into another crystal's structure, and relaxing or resizing it with learned potentials"}, "values": {"filled_shells": {"Cd 4d": {"electrons_per_atom": 10.0, "centre_eV": -6.35, "lower_mark_eV": -7.0, "upper_mark_eV": -5.1}, "P 3p": {"electrons_per_atom": 1.5, "centre_eV": -6.79, "lower_mark_eV": -9.6, "upper_mark_eV": -2.5}, "N 2p": {"electrons_per_atom": 4.4, "centre_eV": -3.69, "lower_mark_eV": -8.7, "upper_mark_eV": -0.6}, "H 1s": {"electrons_per_atom": 0.4, "centre_eV": -7.35, "lower_mark_eV": -9.5, "upper_mark_eV": -4.9}}, "shares_within_0.3_eV_of_the_valence_band_top_percent": {"N 2p": 92, "P 3p": 2, "Cd 4d": 1, "the rest": 5}, "shares_within_0.3_eV_of_the_conduction_band_bottom_percent": {"P 3p": 29, "N 2p": 7, "H 1s": 2, "the rest": 62}, "shares_of_the_highest_filled_state_percent": {"N 2p": 90, "Cd 4d": 2, "P 3p": 2, "the rest": 6}, "shares_of_the_lowest_empty_state_percent": {"P 3p": 31, "N 2p": 5, "the rest": 63}}, "ground_state": {"method": "r²SCAN", "program": "our DFT code", "energy_above_hull_meV_per_atom": 0, "magnetic_order": "none"}, "notes_on_the_results": {"notes": ["The rest of the states lies in shells that aren't named, such as most elements' outer s, or in no orbital, as between the atoms. At the conduction-band bottom it is so large that the named shells are a poor description. Most metals' empty p shells aren't projected on, so their neighbours' counts and shares take in part of that weight."]}, "run_times": {"this_property": ["Our DFT code, r²SCAN single point with density of states (46 atoms, 108 k-points, 507-point k-mesh for the density of states): 34 s on 16 vCPUs (AMD EPYC)."]}}